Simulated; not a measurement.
{"formula": "K2Ca3Si3O10", "space_group": "C2/c", "property": "band gap under pressure", "method": {"name": "r²SCAN, from cells of slightly less and more volume with the shape and atoms relaxed, at 0 K", "program": "dft", "known_error": "In our tests of r²SCAN on nine mostly stiff crystals without moments, the gap's dE/d ln V was on average 1.0 eV from the measured one and its dE/dP 7 meV per GPa, though a soft crystal's error per GPa can be many times that."}, "notes": ["The remaining notes are on the crystal's structure and ground state.", "The gap in r²SCAN is typically 20 to 30% too narrow, by our tests."], "caution": "Some of these results are doubtful; see the notes after them.", "structure": {"cell": {"a": 10.35, "b": 10.584, "c": 9.818, "beta": 118.19}, "sites": [["K", "8f", 0.1462, 0.124, 0.0111], ["Ca", "4e", 0, 0.1309, 0.25], ["Ca", "8f", 0.1077, 0.3812, 0.4842], ["Si", "4e", 0, 0.6596, 0.25], ["Si", "8f", 0.2168, 0.1366, 0.7094], ["O", "8f", 0.0586, 0.4157, 0.9088], ["O", "8f", 0.1169, 0.3141, 0.2237], ["O", "8f", 0.1312, 0.2461, 0.7601], ["O", "8f", 0.1431, 0.1437, 0.52], ["O", "8f", 0.1893, 0.0022, 0.7697]], "relaxed_in": "r²SCAN", "starting_structure": "a calculated one from the Materials Project"}, "values": {"gap_slope_with_pressure_meV_per_GPa": null, "gap_slope_with_log_volume_eV": null, "least_direct_gap_slope_with_log_volume_eV": null, "hydrostatic_bulk_modulus_GPa": 78.8}, "ground_state": {"method": "r²SCAN", "program": "dft", "energy_above_hull_meV_per_atom": 0, "band_gap_eV": 5.69, "magnetic_order": "none"}, "notes_on_the_results": {"notes": ["With 2% less and more volume (steps of 0.02 in ln V), and the shape and atoms relaxed, the pressure changes by +1.77 and −1.38 GPa, which is a bulk modulus of 78.8 GPa. Each 1% of volume changes a by 0.19%, b by 0.45% and c by 0.21%, and the angles too.", "The r²SCAN gap changes by +81 meV when squeezed and by −121 meV when stretched. Those make no single slope. The squeezed side alone gives a dE/d ln V of −4.06 eV and the stretched side −6.04, and neither counts as a result.", "The least direct gap changes by +104 meV when squeezed and by −132 meV when stretched. Those make no single slope. The squeezed side alone gives a dE/d ln V of −5.22 eV and the stretched side −6.62, and neither counts as a result."]}, "run_times": {"this_property": ["r²SCAN relaxation in a fixed cell, 9 runs (36 atoms, 100 k-points): from 26 s to 2.1 min (both of those: 5 steps) on 16 vCPUs, summing to 9.0 min.", "r²SCAN single point with band energies, 3 runs (36 atoms, 3×3×3 k-mesh, bands at 51 k-points): 10 to 16 s each on 16 vCPUs (AMD EPYC), summing to 37 s.", "Together these used 2.6 vCPU-hours."]}}